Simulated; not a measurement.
{"formula": "C4H16I4N2O2Sn", "space_group": "P2_1/c", "property": "orbital make-up of the electronic states", "method": {"name": "r²SCAN+rVV10, with Löwdin's projections of the states", "program": "our DFT code", "known_error": "In our tests on 61 crystals, our DFT code and VASP agreed within 0.05 eV on a centre and 1 point on a share nine times in ten, but another choice of orbitals often changes a share by 10 to 60% of itself, and typically moves a centre by 0.1 eV, or by 0.3 for an early metal's d and 0.7 for a metal's p."}, "notes": ["Our DFT code projects the states on free atoms' orbitals, made orthogonal by Löwdin's method, and our own script averages over energy, so counts and shares are approximate.", "A shell's centre is the mean energy of the middle 80% of its filled states, over all its element's atoms, and its marks are the means around their 10% and 90% points. Its count includes its share of the bonds, so a formally empty shell has one too.", "Energies are from the valence-band top, and states are counted down to −12 eV, or −17 for Sn 5s. A shell may have gaps between its marks, so its centre is a mean and needn't be a level. Weight in a distant band can pull a mark far out, and the centre too.", "The shares of the highest filled and the lowest empty state are means over any states that are degenerate with them. Those within 0.3 eV can differ, since a flatter band nearby can outweigh that state.", "The rest of the states lies in shells that aren't named, such as most elements' outer s, or in no orbital, as between the atoms.", "These states are calculated without spin–orbit coupling, which would split I 5p and Sn 5p.", "The remaining notes are on the crystal's structure and ground state.", "The gap in r²SCAN+rVV10 is typically 20 to 30% too narrow, by our tests.", "With spin–orbit coupling a gap in r²SCAN+rVV10 is usually too narrow, so it needn't be nearer the real one than the gap without."], "caution": "Some of these results are doubtful; see the notes after them.", "structure": {"cell": {"a": 9.998, "b": 8.929, "c": 8.852, "beta": 100.85}, "sites": [["N", "4e", 0.2789, 0.0722, 0.4712], ["H", "4e", 0.206, 0.0017, 0.4119], ["H", "4e", 0.2393, 0.0504, 0.6956], ["H", "4e", 0.2412, 0.1797, 0.4655], ["H", "4e", 0.2618, 0.704, 0.0968], ["H", "4e", 0.362, 0.0746, 0.4177], ["H", "4e", 0.3862, 0.6706, 0.2642], ["H", "4e", 0.4106, 0.0927, 0.6833], ["H", "4e", 0.4611, 0.7243, 0.5417], ["Sn", "2a", 0, 0, 0], ["C", "4e", 0.3219, 0.0253, 0.635], ["C", "4e", 0.3532, 0.6393, 0.1433], ["O", "4e", 0.4569, 0.6681, 0.0561], ["I", "4e", 0.0249, 0.715, 0.7907], ["I", "4e", 0.3169, 0.0436, 0.0695]], "relaxed_in": "r²SCAN+rVV10", "starting_structure": "a measured one from the Crystallography Open Database"}, "values": {"filled_shells": {"N 2p": {"electrons_per_atom": 3.5, "centre_eV": -9.37, "lower_mark_eV": -10.4, "upper_mark_eV": -6.2}, "H 1s": {"electrons_per_atom": 0.5, "centre_eV": -7.29, "lower_mark_eV": -10.3, "upper_mark_eV": -3.7}, "Sn 5s": {"electrons_per_atom": 1.9, "centre_eV": -6.0, "lower_mark_eV": -8.7, "upper_mark_eV": -0.8}, "Sn 5p": {"electrons_per_atom": 1.4, "centre_eV": -3.33, "lower_mark_eV": -4.1, "upper_mark_eV": -2.0}, "C 2p": {"electrons_per_atom": 2.7, "centre_eV": -6.79, "lower_mark_eV": -9.7, "upper_mark_eV": -4.3}, "O 2p": {"electrons_per_atom": 4.5, "centre_eV": -5.4, "lower_mark_eV": -9.2, "upper_mark_eV": -2.7}, "I 5p": {"electrons_per_atom": 5.5, "centre_eV": -2.19, "lower_mark_eV": -3.6, "upper_mark_eV": -1.4}}, "shares_within_0.3_eV_of_the_valence_band_top_percent": {"I 5p": 63, "Sn 5s": 29, "Sn 5p": 5, "H 1s": 1, "the rest": 2}, "shares_within_0.3_eV_of_the_conduction_band_bottom_percent": {"Sn 5p": 78, "I 5p": 9, "H 1s": 1, "the rest": 12}, "shares_of_the_highest_filled_state_percent": {"I 5p": 67, "Sn 5s": 31, "the rest": 1}, "shares_of_the_lowest_empty_state_percent": {"Sn 5p": 81, "I 5p": 6, "H 1s": 1, "the rest": 12}}, "ground_state": {"method": "r²SCAN+rVV10", "program": "our DFT code", "energy_above_hull_meV_per_atom": 85, "magnetic_order": "none"}, "notes_on_the_results": {"notes": ["What a shell has below the lowest energy that is counted, as in the 2s bands of N, O and F, is left out, so its count can be short. That limit may run through a band here, so the marks and centres of N 2p and H 1s may depend on it.", "The remaining notes are on the crystal's structure and ground state.", "The ground state's band edges weren't searched for again with spin–orbit coupling, so its gap with that may be too wide."]}, "run_times": {"this_property": ["Our DFT code, r²SCAN+rVV10 single point with density of states (58 atoms, 3×3×3 k-mesh, 294-point k-mesh for the density of states): 1.8 min on 16 vCPUs (AMD EPYC)."]}}